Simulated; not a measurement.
{"case": "Ni in place of Ti at the interface of TiC(111) on 4H-SiC(0001)", "method": "The results below are calculated by density functional theory, and not measured. Each follows the name of its functional. The learned potential PET-MAD relaxed 34 starting structures. From its lowest, r²SCAN in our DFT code (PAW, 500 eV, Gaussian smearing of 0.1 eV) relaxed 3 to 0.02 eV/Å on a shifted 4×4 k-mesh, and gave the listed sites' values on 8×8. The slab has a dipole correction. Its two ends are held, at the distance that PET-MAD's relaxation or else the clean cell gave, unless r²SCAN's stress across it was over 0.3 GPa and so reset that. HSE06, also in our DFT code, ran on the whole cell at r²SCAN's structures. Its value is its difference from r²SCAN on 5×5, added to r²SCAN's. Taking that on 4×4 instead moves the energies and shifts that are given by up to 0.01 eV. For 2 of HSE06's sites our DFT code warned that a state with a gap or unpaired electrons might lie lower, which wasn't pursued. Band edges are the bulk crystal's in the same functional, placed in the cell by the potential at its atoms. For the lower density, only each region's lowest site, and any undistorted rival of a distorted one, were relaxed again by r²SCAN in a wider cell, with spin where they had it and values on 3×3. The meshes leave a change of under about 0.03 eV between the densities unresolved. A site has spin only where a moment is given. Nothing has spin–orbit coupling.", "check_against_measurements": "Too few measurements were found to check this method on compounds: r²SCAN missed 5 measured shifts of the barrier, all but one by hydrogen at an unknown density, by 0.06 eV (root mean square), against 0.14 eV for guessing no change. At contacts on Si and Ge the same method failed its checks of both segregation energies and shifts. No measurement tested a segregation or partition energy at a contact on a compound, which site is lowest, the barriers themselves, or any value in HSE06 or at the lower density.", "numerical_checks": "In 24 cases at contacts, r²SCAN single points in VASP came within 0.08 eV of our DFT code's for one segregation energy each and any shift, and a finer k-mesh moved those by up to 0.04 eV. A longer search found no lower site for that energy but for a form of Se in Si that only a dense sheet can take. A slab thinner by a fifth moved four dopants' energies at one contact by up to 0.07 eV from the semiconductor's interior and 0.13 eV from the metal's.", "limits": "This is one ordered interface at 0 K, with one dopant atom in each cell. It has no steps, dislocations, vacancies, clusters or second phases, which can dominate a real sample, and nothing tests whether so much of the dopant would dissolve.", "interface": "Calculated figures here are r²SCAN's, unless another method is named. TiC (rock salt, space group Fm-3m, with a = 4.33 Å before straining) is laid with its (111) face on 4H-SiC(0001), and its [−1 0 1] direction along the semiconductor's [1 1 −2 0]. The semiconductor has r²SCAN's own lattice, and the contact is strained to fit it, by +0.6% both along that direction and across it. That leaves it under a mean tension of 2.2 GPa, which a relaxed film lacks. That stress lowers a dopant's energy inside the contact by about 0.07 eV for each 5 Å³ that it adds, and does the opposite for one that shrinks the crystal. This orientation was picked because it fits a small cell, and needn't be the one in which a real film grows. The 4H-SiC ends in a plane of 4 Si. The next plane has 4 Ti, and the one over it 4 C. The bonds from the semiconductor to the contact, up to 1.2 times the sum of the covalent radii, are 12 Si–Ti of 2.71 Å and 4 C–Ti of 2.68 Å. The slab has 23 Å of the semiconductor under 16 Å of the contact. The contact's far face is held on the strained crystal's sites, and is bare. Hydrogen closes every bond of the semiconductor's far face. A thick or doped crystal would screen the semiconductor's polarisation, but this slab doesn't, so an electron's energy falls by 0.025 eV for each Å of depth. The learned potential PET-MAD searched over where the contact begins and how the two lie, and r²SCAN relaxed 3 of its lowest structures. The lowest of those was taken, with chemical potentials in the middle of their range. Short anneals with that potential then found no lower arrangement of the same atoms. The search may have missed a lower structure, and kept only abrupt ones, so any mixing or further reaction of the two crystals is left out. The structure wasn't compared with a measured one.", "definitions": "The segregation energy is that of the cell with Ni on the lowest site found at the interface, less that with it on the lowest found in one side's interior, both in place of Ti. It is negative where the dopant prefers the interface, which reaches from about 2.6 Å under the boundary to 4.1 Å over it. The boundary is the height at which 4H-SiC, below, meets TiC. The energies in sites count from that lowest site at the interface. Every cell is neutral and has one dopant, so in an interior too the dopants form a sheet. Its carriers can pass to the other side, 1 to 2 nm away, so that reference isn't a bulk crystal's at a set Fermi level. The shift is the doped cell's barrier for electrons less the clean cell's, from the electrostatic potential at the deep atoms of each side, so that it includes any band bending in the first 1 to 2 nm. The barrier for holes changes by as much the other way. A barrier lies between the Fermi level and a band edge of bulk 4H-SiC, and is negative where the Fermi level is in that band. Ni was also tried in place of Si, with DFT only where the potential put that near the lowest. Sites that replace different atoms are compared at the chemical potentials that the crystals SiC and TiC set. It wasn't tried in place of C or as an interstitial, where it may lie lower.", "warnings": ["Some of these results are doubtful; see the notes after them."], "dopant_density_in_1e14_per_cm2": 3.05, "segregation_energy_eV": {"from the interior of TiC": {"r2SCAN": -2.11, "HSE06": -2.09}}, "electron_barrier_shift_eV": {"r2SCAN": -0.18, "HSE06": -0.22}, "lowest_site_at_the_interface": {"relaxed_in": "r2SCAN", "place": "the first atomic layer of TiC", "sort": "in place of Ti", "height_over_the_boundary_A": 1.2, "neighbours": "3 C at 2.00 Å, 3 Si at 2.82 Å and 9 Ti at 2.83 to 3.09 Å", "replaces_atom": 61}, "barriers_eV": {"r2SCAN": {"clean": {"for electrons": 1.07, "for holes": 1.53}, "doped": {"for electrons": 0.89, "for holes": 1.71}}, "HSE06": {"clean": {"for electrons": 1.27, "for holes": 1.87}, "doped": {"for electrons": 1.05, "for holes": 2.09}}}, "at_a_lower_density_in_r2SCAN": {"dopant_density_in_1e14_per_cm2": 0.76, "segregation_energy_eV": {"from the interior of TiC": -2.65}, "electron_barrier_shift_eV": -0.04, "neighbours_at_the_interface": "3 C at 2.01 to 2.02 Å, 3 Si at 2.82 to 2.83 Å and 9 Ti at 2.85 to 3.05 Å"}, "sites": [{"relaxed_in": "r2SCAN", "place": "the first atomic layer of TiC", "sort": "in place of Ti", "height_over_the_boundary_A": 1.2, "neighbours": "3 C at 2.00 Å, 3 Si at 2.82 Å and 9 Ti at 2.83 to 3.09 Å", "replaces_atom": 61, "counts_as_the_interface": true, "energy_eV": {"r2SCAN": 0.0, "HSE06": 0.0}, "electron_barrier_shift_eV": {"r2SCAN": -0.18, "HSE06": -0.22}}, {"relaxed_in": "r2SCAN", "place": "the interior of TiC", "sort": "in place of Ti", "height_over_the_boundary_A": 8.4, "neighbours": "6 C at 2.14 Å and 12 Ti at 3.00 to 3.08 Å", "replaces_atom": 106, "counts_as_the_interface": false, "energy_eV": {"r2SCAN": 2.11, "HSE06": 2.09}}], "change_in_an_electrons_potential_energy": {"about": "In r²SCAN, with the dopant on that lowest site: the median over the other atoms in slices of 4 Å, against the deep atoms of 4H-SiC.", "height_over_the_boundary_A": [-24, -22, -18, -14, -10, -6, -2, 2, 6, 10, 14, 17], "eV": [0.0, 0.0, 0.0, 0.0, 0.0, 0.01, -0.08, 0.03, 0.1, 0.16, 0.2, 0.21]}, "structures": {"about": "Cartesian positions in Å, both relaxed in r²SCAN. The doped one has the lowest site at the interface, and began from PET-MAD's relaxed structure. Atoms count from 1.", "cell": [[6.1552, 0.0, 0.0], [-3.0776, 5.3306, 0.0], [0.0, 0.0, 55.4776]], "boundary_z": 31.88, "held_atoms": [1, 2, 9, 10, 17, 18, 25, 26, 33, 34, 35, 36, 118, 119, 125, 126, 132, 133, 139, 140], "clean": ["C -0.002 3.590 7.600", "Si 1.537 4.479 8.190", "C 1.535 4.480 10.076", "Si -0.004 0.038 10.712", "C -0.007 0.039 12.604", "Si 1.532 4.482 13.233", "C 1.530 4.483 15.118", "Si -0.009 3.595 15.754", "C 1.537 0.925 7.600", "Si 3.076 1.813 8.190", "C 3.074 1.815 10.076", "Si -1.543 2.703 10.712", "C -1.545 2.705 12.604", "Si 3.071 1.816 13.233", "C 3.069 1.817 15.118", "Si 1.530 0.929 15.754", "C 3.076 3.590 7.600", "Si -1.540 4.479 8.190", "C -1.543 4.480 10.076", "Si 3.073 0.038 10.712", "C 3.071 0.039 12.604", "Si -1.546 4.482 13.233", "C -1.548 4.483 15.118", "Si 3.068 3.595 15.754", "C 4.615 0.925 7.600", "Si -0.002 1.813 8.190", "C -0.004 1.815 10.076", "Si 1.535 2.703 10.712", "C 1.532 2.704 12.604", "Si -0.007 1.816 13.233", "C -0.009 1.817 15.118", "Si 4.607 0.929 15.754", "H -0.002 3.590 6.500", "H 1.537 0.925 6.500", "H 3.076 3.590 6.500", "H 4.615 0.925 6.500", "C -0.011 3.596 17.646", "Si 1.527 4.484 18.274", "C 1.525 4.486 20.159", "Si -0.014 0.044 20.794", "C -0.017 0.045 22.686", "Si 1.522 4.487 23.314", "C 1.520 4.489 25.199", "Si -0.019 3.600 25.834", "C -0.022 3.602 27.727", "Si 1.516 4.491 28.352", "C 1.513 4.492 30.229", "Si -0.026 0.050 30.871", "C 4.605 0.930 17.646", "Si -0.012 1.819 18.274", "C -0.014 1.820 20.159", "Si 1.524 2.709 20.794", "C 1.522 2.710 22.686", "Si -0.017 1.822 23.314", "C -0.019 1.823 25.199", "Si 4.597 0.935 25.834", "C 4.594 0.937 27.727", "Si -0.022 1.825 28.352", "C -0.026 1.827 30.229", "Si 1.513 2.716 30.870", "Ti 1.511 4.494 32.909", "C 3.049 3.606 34.034", "Ti 3.048 0.053 35.343", "C 1.510 4.494 36.546", "Ti 1.509 0.941 37.797", "Ti -0.028 1.828 32.909", "C 1.510 0.940 34.034", "Ti -1.568 2.718 35.343", "C -0.029 1.829 36.546", "Ti 3.048 3.606 37.797", "C 3.066 3.596 17.646", "Si -1.551 4.484 18.274", "C -1.553 4.486 20.159", "Si 3.063 0.044 20.794", "C 3.061 0.045 22.686", "Si -1.556 4.487 23.314", "C -1.558 4.489 25.199", "Si 3.058 3.600 25.834", "C 3.056 3.602 27.727", "Si -1.561 4.491 28.352", "C -1.564 4.492 30.229", "Si 3.052 0.051 30.871", "C 1.527 0.930 17.646", "Si 3.066 1.819 18.274", "C 3.064 1.820 20.159", "Si -1.553 2.709 20.794", "C -1.556 2.710 22.686", "Si 3.061 1.822 23.314", "C 3.058 1.823 25.199", "Si 1.519 0.935 25.834", "C 1.517 0.937 27.727", "Si 3.055 1.825 28.352", "C 3.052 1.827 30.229", "Si -1.565 2.716 30.870", "Ti -1.567 4.494 32.909", "C -0.029 3.606 34.034", "Ti -0.030 0.053 35.343", "C -1.568 4.494 36.546", "Ti 4.587 0.941 37.797", "Ti 3.050 1.828 32.909", "C 4.588 0.940 34.034", "Ti 1.509 2.718 35.343", "C 3.049 1.829 36.546", "Ti -0.030 3.606 37.797", "C 1.513 2.716 39.039", "Ti -1.564 4.492 40.267", "C 3.052 0.050 39.039", "Ti -0.025 1.827 40.267", "C -1.565 2.716 39.039", "Ti 1.514 4.492 40.267", "C -0.026 0.051 39.038", "Ti 3.053 1.827 40.267", "C -0.021 3.601 41.528", "Ti -0.016 0.044 42.747", "C -1.553 4.486 44.020", "Ti 4.611 0.927 45.234", "C -0.009 0.040 46.515", "Ti 3.076 1.813 47.732", "C 4.615 0.924 48.978", "C 1.518 0.936 41.528", "Ti -1.554 2.710 42.747", "C -0.014 1.820 44.020", "Ti 3.073 3.592 45.234", "C -1.547 2.706 46.515", "Ti 1.538 4.478 47.732", "C 3.077 3.590 48.978", "C 3.057 3.601 41.528", "Ti 3.062 0.044 42.747", "C 1.525 4.486 44.020", "Ti 1.534 0.927 45.234", "C 3.069 0.040 46.515", "Ti -0.001 1.813 47.732", "C 1.538 0.924 48.978", "C 4.596 0.936 41.528", "Ti 1.523 2.710 42.747", "C 3.064 1.820 44.020", "Ti -0.005 3.592 45.234", "C 1.530 2.706 46.515", "Ti -1.540 4.478 47.732", "C -0.001 3.590 48.978"], "doped": ["C -0.002 3.590 7.614", "Si 1.537 4.479 8.204", "C 1.535 4.480 10.089", "Si -0.004 0.038 10.725", "C -0.006 0.039 12.616", "Si 1.532 4.482 13.244", "C 1.530 4.483 15.129", "Si -0.009 3.595 15.764", "C 1.537 0.925 7.614", "Si 3.076 1.813 8.204", "C 3.074 1.815 10.089", "Si -1.543 2.703 10.725", "C -1.545 2.705 12.616", "Si 3.071 1.816 13.244", "C 3.069 1.818 15.129", "Si 1.530 0.929 15.764", "C 3.076 3.590 7.614", "Si -1.540 4.479 8.204", "C -1.543 4.480 10.089", "Si 3.073 0.038 10.725", "C 3.071 0.039 12.616", "Si -1.546 4.482 13.244", "C -1.548 4.483 15.129", "Si 3.069 3.595 15.764", "C 4.615 0.925 7.614", "Si -0.002 1.813 8.204", "C -0.004 1.815 10.089", "Si 1.534 2.703 10.724", "C 1.532 2.705 12.616", "Si -0.007 1.816 13.244", "C -0.009 1.818 15.129", "Si 4.607 0.929 15.764", "H -0.002 3.590 6.514", "H 1.537 0.925 6.514", "H 3.076 3.590 6.514", "H 4.615 0.925 6.514", "C -0.011 3.596 17.656", "Si 1.527 4.485 18.283", "C 1.525 4.486 20.168", "Si -0.014 0.044 20.803", "C -0.017 0.045 22.694", "Si 1.522 4.488 23.324", "C 1.520 4.489 25.211", "Si -0.023 3.598 25.840", "C -0.027 3.598 27.730", "Si 1.517 4.490 28.323", "C 1.515 4.492 30.170", "Si -0.059 0.030 30.891", "C 4.605 0.931 17.656", "Si -0.012 1.819 18.284", "C -0.014 1.821 20.169", "Si 1.525 2.709 20.803", "C 1.523 2.711 22.694", "Si -0.016 1.822 23.322", "C -0.017 1.822 25.207", "Si 4.597 0.940 25.840", "C 4.595 0.943 27.730", "Si -0.023 1.826 28.371", "C -0.023 1.826 30.262", "Si 1.514 2.755 30.891", "Ni 1.512 4.493 33.111", "C 3.061 3.599 34.006", "Ti 3.055 0.049 35.328", "C 1.513 4.493 36.522", "Ti 1.510 0.940 37.790", "Ti -0.021 1.825 32.906", "C 1.512 0.939 34.030", "Ti -1.568 2.718 35.317", "C -0.027 1.828 36.534", "Ti 3.050 3.606 37.794", "C 3.066 3.596 17.656", "Si -1.550 4.485 18.284", "C -1.552 4.486 20.169", "Si 3.064 0.044 20.803", "C 3.062 0.045 22.694", "Si -1.555 4.489 23.322", "C -1.557 4.491 25.207", "Si 3.062 3.598 25.841", "C 3.063 3.598 27.730", "Si -1.560 4.489 28.371", "C -1.563 4.494 30.264", "Si 3.088 0.030 30.892", "C 1.528 0.931 17.656", "Si 3.066 1.819 18.284", "C 3.064 1.821 20.169", "Si -1.553 2.709 20.804", "C -1.555 2.710 22.696", "Si 3.060 1.822 23.322", "C 3.057 1.822 25.207", "Si 1.520 0.935 25.848", "C 1.518 0.936 27.748", "Si 3.057 1.826 28.371", "C 3.052 1.826 30.264", "Si -1.563 2.715 30.866", "Ti -1.563 4.498 32.904", "C -0.036 3.599 34.005", "Ti -0.035 0.049 35.326", "C -1.565 4.493 36.533", "Ti 4.588 0.941 37.794", "Ti 3.048 1.824 32.905", "C 4.590 0.950 34.005", "Ti 1.510 2.724 35.326", "C 3.051 1.827 36.533", "Ti -0.029 3.605 37.794", "C 1.515 2.715 39.029", "Ti -1.562 4.490 40.268", "C 3.054 0.049 39.028", "Ti -0.024 1.826 40.268", "C -1.562 2.714 39.030", "Ti 1.516 4.491 40.270", "C -0.024 0.049 39.029", "Ti 3.055 1.827 40.268", "C -0.018 3.600 41.523", "Ti -0.013 0.045 42.749", "C -1.552 4.484 44.018", "Ti 4.611 0.925 45.235", "C -0.008 0.041 46.514", "Ti 3.076 1.813 47.732", "C 4.615 0.925 48.978", "C 1.520 0.935 41.525", "Ti -1.553 2.709 42.752", "C -0.014 1.820 44.016", "Ti 3.072 3.592 45.234", "C -1.547 2.705 46.516", "Ti 1.538 4.478 47.732", "C 3.077 3.590 48.978", "C 3.058 3.600 41.521", "Ti 3.062 0.044 42.748", "C 1.526 4.485 44.020", "Ti 1.534 0.926 45.238", "C 3.068 0.041 46.512", "Ti -0.001 1.813 47.732", "C 1.538 0.925 48.978", "C 4.598 0.934 41.523", "Ti 1.524 2.707 42.749", "C 3.065 1.820 44.018", "Ti -0.004 3.593 45.235", "C 1.530 2.705 46.514", "Ti -1.540 4.478 47.732", "C -0.001 3.590 48.978"]}, "notes_on_the_results": {"warnings": ["The clean cell has a built-in field, so its band edges are followed to the boundary, and in r²SCAN its barriers change by 0.02 eV for each Å by which that is placed differently.", "In r²SCAN the segregation energy from TiC changes by −0.54 eV at the lower density, so the main value isn't a lone dopant's.", "With spin, a site in the first atomic layer of TiC kept a moment, but the metal turned magnetic too. It is given without spin, and so lies somewhat too high."]}, "run_times": ["r²SCAN relaxation in our DFT code, 8 runs (140 atoms): 132 to 1,151 s each on 16 vCPUs (AMD EPYC).", "search of the dopant's sites with the learned potential PET-MAD (140 atoms): 132 s on 16 vCPUs (Intel Xeon).", "r²SCAN relaxation in our DFT code (140 atoms): 10,646 s on 16 vCPUs (AMD EPYC).", "r²SCAN single point in our DFT code, 11 runs (2 to 140 atoms): 7 to 460 s each on 16 vCPUs (AMD EPYC).", "HSE06 single point in our DFT code, 6 runs (140 atoms): 265 to 477 s each on 32 vCPUs (AMD EPYC).", "r²SCAN relaxation in our DFT code, 5 runs (560 atoms): 192 to 738 s each on 32 vCPUs (AMD EPYC).", "r²SCAN single point in our DFT code, 3 runs (560 atoms): 202 to 804 s each on 32 vCPUs (AMD EPYC).", "r²SCAN band edges of a bulk crystal in our DFT code, 2 runs (8 atoms): 7 s each on 16 vCPUs (AMD EPYC).", "HSE06 band edges of a bulk crystal in our DFT code (8 atoms): 13 s on 16 vCPUs (AMD EPYC)."]}